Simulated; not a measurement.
{"formula": "Ni2Sb3As", "space_group": "Pm", "property": "orbital make-up of the electronic states", "method": {"name": "r²SCAN, with Löwdin's projections of the states", "program": "our DFT code", "known_error": "In our tests on 61 crystals, our DFT code and VASP agreed within 0.05 eV on a centre and 1 point on a share nine times in ten, but another choice of orbitals often changes a share by 10 to 60% of itself, and typically moves a centre by 0.1 eV, or by 0.3 for an early metal's d and 0.7 for a metal's p."}, "notes": ["Our DFT code projects the states on free atoms' orbitals, made orthogonal by Löwdin's method, and our own script averages over energy, so counts and shares are approximate.", "A shell's centre is the mean energy of the middle 80% of its filled states, over all its element's atoms, and its marks are the means around their 10% and 90% points. Its count includes its share of the bonds, so a formally empty shell has one too.", "Energies are from the Fermi level, and states are counted down to −12 eV, or −17 for Sb 5s, Sb 5p, As 4s and As 4p. A shell may have gaps between its marks, so its centre is a mean and needn't be a level. Weight in a distant band can pull a mark far out, and the centre too.", "Densities of states are of both spins, and are converged to about 5%, except beside narrow peaks and in dips. Those at the Fermi level are averaged over about 0.1 eV, so beside a steep edge they take in its tail.", "The rest of the states lies in shells that aren't named, such as most elements' outer s, or in no orbital, as between the atoms. Most metals' empty p shells aren't projected on, so their neighbours' counts and shares take in part of that weight.", "These states are calculated without spin–orbit coupling, which would split Sb 5p."], "values": {"filled_shells": {"Ni 3d": {"electrons_per_atom": 8.8, "centre_eV": -2.57, "lower_mark_eV": -3.9, "upper_mark_eV": -1.6}, "Sb 5s": {"electrons_per_atom": 1.7, "centre_eV": -9.54, "lower_mark_eV": -12.0, "upper_mark_eV": -4.5}, "Sb 5p": {"electrons_per_atom": 3.3, "centre_eV": -3.51, "lower_mark_eV": -7.6, "upper_mark_eV": -1.0}, "As 4s": {"electrons_per_atom": 1.8, "centre_eV": -11.07, "lower_mark_eV": -12.8, "upper_mark_eV": -6.0}, "As 4p": {"electrons_per_atom": 3.6, "centre_eV": -3.44, "lower_mark_eV": -6.8, "upper_mark_eV": -1.0}}, "states_at_the_fermi_level_per_eV_per_atom": 0.4, "mean_states_per_eV_per_atom_in_ranges_from_the_fermi_level": {"−1.5 to 0 eV": 0.45, "−0.3 to 0 eV": 0.36, "0 to 0.3 eV": 0.4, "0 to 1.5 eV": 0.43}, "shares_at_the_fermi_level_percent": {"Sb 5p": 38, "Ni 3d": 35, "As 4p": 12, "Sb 5s": 8, "As 4s": 2, "the rest": 4}, "states_at_the_fermi_level_per_eV_per_atom_of_its_element": {"Ni 3d": 0.41, "Sb 5s": 0.062, "Sb 5p": 0.3, "As 4s": 0.054, "As 4p": 0.29}}, "structure": {"cell": {"a": 5.061, "b": 3.808, "c": 6.193, "beta": 91.3}, "sites": [["Ni", "1a", 0, 0, 0], ["Ni", "1b", 0.4735, 0.5, 0.4818], ["Sb", "1a", 0.2005, 0, 0.6338], ["Sb", "1a", 0.7571, 0, 0.3466], ["Sb", "1b", 0.6925, 0.5, 0.8636], ["As", "1b", 0.2665, 0.5, 0.129]], "relaxed_in": "r²SCAN", "starting_structure": "a calculated one from the Open Quantum Materials Database"}, "ground_state": {"method": "r²SCAN", "program": "our DFT code", "energy_above_hull_meV_per_atom": 21, "magnetic_order": "none"}, "notes_on_the_results": {"notes": ["Within 1.5 eV of the Fermi level the density of states, per eV and atom and averaged over about 0.1 eV, is highest (0.92) at the lower end of that range. Within 1.5 eV of the Fermi level it is lowest (0.26) at −0.50 eV."]}, "run_times": {"this_property": ["Our DFT code, r²SCAN single point with density of states (6 atoms, 378 k-points, 2,431-point k-mesh for the density of states): 47 s on 16 vCPUs (AMD EPYC)."]}}